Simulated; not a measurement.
{"formula": "TlTaS3", "space_group": "Pnma", "property": "point defect", "of": {"defect": "interstitial Ta"}, "method": {"name": "HSE06 supercell at one k-point, with the atoms held where r²SCAN left them after a search in PBEsol, and corrected for its size", "program": "VASP 6.6.1, with our DFT code for the band gap and the permittivities, and pydefect 0.10.1 for the correction"}, "notes": ["Charges from +5 to +1 were calculated, in a supercell of 60 atoms whose images lie 10.0 Å apart. There, at one mean-value k-point, away from Γ, VASP relaxed eleven defect structures with PBEsol, and then, with r²SCAN, the best at each charge that the defect held. A relaxation stops, often at its first step in the second functional, once it is predicted to gain under 4 meV more in the first or 8 meV in the second, and that gain is counted. One that runs out of steps may have up to 50 meV left. The size correction (after Kumagai and Oba) uses a static permittivity of 20 to over 200 by axis.", "Each charge's spin was chosen at a k-point that splits degenerate levels, and in PBEsol unless another came close there, so a higher one may be the true one. Only its likeliest places were calculated, so a lower one may have been missed. Only the nearest neighbours are listed, so longer bonds may be left out.", "A shallow level's depth isn't the hybrid's own, since the model takes its mass and permittivity from the study in r²SCAN."], "caution": "The crystal's structure or ground state is in some doubt; see the notes after the results.", "structure": {"cell": {"a": 9.34, "b": 3.519, "c": 14.456}, "sites": [["Tl", "4c", 0.0253, 0.25, 0.1726], ["Ta", "4c", 0.3389, 0.25, 0.9305], ["S", "4c", 0.2461, 0.25, 0.7875], ["S", "4c", 0.3082, 0.25, 0.5], ["S", "4c", 0.479, 0.25, 0.0982]], "relaxed_in": "r²SCAN", "starting_structure": "a measured one from the Crystallography Open Database"}, "values": {"host_band_gap_eV": 1.09, "stable_charges": [5, 4, 3, 2, 1, 0], "further_charges_may_be_stable": true, "transition_levels": [{"charges": "+5/+4", "above_valence_band_eV": 0.98, "below_conduction_band_eV": 0.11, "kind": "shallow donor"}, {"charges": "+4/+3", "above_valence_band_eV": 1.02, "below_conduction_band_eV": 0.07, "kind": "shallow donor"}, {"charges": "+3/+2", "above_valence_band_eV": 1.05, "below_conduction_band_eV": 0.04, "kind": "shallow donor"}, {"charges": "+2/+1", "above_valence_band_eV": 1.07, "below_conduction_band_eV": 0.02, "kind": "shallow donor"}, {"charges": "+1/0", "above_valence_band_eV": 1.09, "below_conduction_band_eV": 0.0, "kind": "shallow donor"}]}, "ground_state": {"method": "r²SCAN", "program": "our DFT code", "energy_above_hull_meV_per_atom": 0, "magnetic_order": "none"}, "notes_on_the_results": {"notes": ["VASP then ran HSE06 on two of the defect's structures and on the perfect cell, with the atoms held. Those are the states that were stable in r²SCAN or might become so, with any other spin that lay lowest in PBEsol but that neither of the two could hold, and the hybrid hasn't tested any other charge. The valence-band top is the perfect cell's highest level, moved by r²SCAN's step from its k-point to the true top, and the gap of 1.1 eV is HSE06's by our DFT code. These values leave out spin–orbit coupling, which hardly changes the ground state's gap.", "As the Fermi level rises through the gap, the defect's charge goes from +5 to +4, then +3, then +2, then +1, then 0. (+5/+4) is shallow: no deeper state of its electron was found, and a hydrogen-like model with a calculated band mass of 0.73 free-electron masses binds it by roughly 0.11 eV. (+4/+3) is shallow: no deeper state of its electron was found, and a hydrogen-like model with a calculated band mass of 0.73 free-electron masses binds it by roughly 0.07 eV. (+3/+2) is shallow: no deeper state of its electron was found, and a hydrogen-like model with a calculated band mass of 0.73 free-electron masses binds it by roughly 0.039 eV. (+2/+1) is shallow: no deeper state of its electron was found, and a hydrogen-like model with a calculated band mass of 0.73 free-electron masses binds it by roughly 0.018 eV. (+1/0) is shallow: no supercell had that charge, and a hydrogen-like model with a calculated band mass of 0.73 free-electron masses binds it by under 0.01 eV. No negative state was found to be stable in the gap.", "Counting from the valence-band top, the study from r²SCAN's energies, in the same gap, has (+5/+4) shallow, about 0.11 eV from the conduction-band bottom by a hydrogen-like model; (+4/+3) shallow, about 0.07 eV from the conduction-band bottom by a hydrogen-like model; (+3/+2) shallow, about 0.039 eV from the conduction-band bottom by a hydrogen-like model; (+2/+1) shallow, about 0.018 eV from the conduction-band bottom by a hydrogen-like model; (+1/0) shallow, under 0.01 eV from the conduction-band bottom by a hydrogen-like model.", "At a charge of +5, it has 5 S at 2.28 to 2.73 Å, and one Tl atom has moved 0.7 Å away from it.", "Where Ta has a partly filled d or f shell, its levels are less sure, since its structures and spins come from semilocal functionals, and a hybrid too can misplace such a shell. No run was made at a charge of 0, so a deeper state there isn't ruled out. No run was made at a negative charge, since the search stops where PBEsol shows no level of the defect's own for more electrons, so such a state isn't ruled out. At a charge of +5 the correction for the cell's size is 0.0 eV. It takes the charge as a point, and hasn't been tested here at so high a charge, so what rests on that state is less sure than usual.", "The remaining notes are on the crystal's structure and ground state.", "Without spin–orbit coupling, a narrow gap in r²SCAN of a compound of Sb, Te, Hg or Tl can be too wide as well as too narrow."], "on_the_method": {"known_error": "This sort of defect wasn't checked systematically, but donors' levels deeper than 0.1 eV were 0.3 eV from measured ones on average, and anion vacancies' 0.5 eV."}}, "run_times": {"this_property": ["Our DFT code, r²SCAN single point (20 atoms, 20 k-points): 9 s on 4 vCPUs (AMD EPYC).", "Our DFT code, r²SCAN single point (20 atoms, 84 k-points): 19 s on 4 vCPUs (AMD EPYC).", "Our DFT code, HSE06 single point with band energies (20 atoms, 32 k-points, bands at 3 k-points): 2.1 min on 32 vCPUs (AMD EPYC).", "Our DFT code, HSE06 single point (20 atoms, 32 k-points): 93 s on 32 vCPUs (AMD EPYC).", "Our DFT code, r²SCAN single point with band energies (20 atoms, 48 k-points, bands at 4 k-points): 17 s on 4 vCPUs (AMD EPYC).", "Our DFT code, r²SCAN DFPT Γ-point phonons, permittivity and Born charges with their ground state (20 atoms, 84 k-points, 384-point k-mesh for the density and further k-points of its own for the field's response): 4.6 min on 16 vCPUs (AMD EPYC).", "Our DFT code, r²SCAN DFPT Γ-point phonons with their ground state (20 atoms, 330 k-points): 4.2 min on 16 vCPUs (AMD EPYC).", "pydefect, finite-size charge corrections, 17 runs: 2 to 4 s each on 4 vCPUs, summing to 59 s.", "Its runs, timed or not, include those on the perfect crystal, and the semilocal search for the defect's structures."]}}